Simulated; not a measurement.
{"series": "on α-cristobalite SiO₂(101) with 4.9 single silanols per nm²: Si(nPr)Cl₃ binds at O–H and loses L as HL", "what_changes": "which ligand L reacts", "about": "These values are gathered from the members' own records, and the series may have further members that aren't given here. A pair of members is compared in the methods that have both. The methods disagree on it if two put it in opposite orders, each by more than any stated margin, and it's otherwise too close to tell if one is within that margin. Signs are counted likewise. A percentage is null where the mean size is within the margin. Agreement between methods doesn't show that they're right.", "quantities": [{"quantity": "the barrier from the lowest earlier minimum on the surface to the saddle, in eV", "methods_and_checks": ["Plane-wave PAW DFT on slabs in the DFT code, with no zero-point terms. A learned potential proposed the structures, r²SCAN+rVV10 converged them, and any other method is a single point on those. This sort of step missed our check against measurements. Against 4 measured apparent activation energies, of silanes with silica's OH and of water with Al–CH₃, with zero-point terms added, r²SCAN+rVV10 was off by 0.27 eV on average (31% of their mean size), and too low in 2. On the same structures the error was 0.26 eV (30%) in HSE06-D3(BJ), 0.28 eV (33%) in rev-vdW-DF2, 0.48 eV (56%) in RPBE. Of 5 differences over 0.3 eV between those cases, r²SCAN+rVV10 had the right sign in 3, and was off by 0.45 eV (55%) on average. One reference was measured in supercritical CO₂, and one is our slope through two measured rates. No barrier of a metal precursor, or on a nitride, was checked. As a rough test of energies, one molecule's ligand exchanges in r²SCAN+rVV10 released this share of a whole cycle's measured heat, which includes the film's condensation: 72% for Al₂O₃. RPBE has no dispersion term, so can put a state that dispersion binds, as it does a large adsorbed molecule, far too high. The methods' agreement is therefore also counted without it. A value “on a cluster” is a hybrid's on the slab, corrected to the named method on a cluster that is cut from it, and so isn't independent of that hybrid's."], "members": [{"member": "Cl", "note": "Its own record lists a doubt.", "r²SCAN+rVV10": 0.8, "CCSD(T) on a cluster": 0.9, "HSE06-D3(BJ)": 0.84, "rev-vdW-DF2": 0.82, "RPBE": 1.06, "ωB97M-V": 0.82}, {"member": "nPr", "r²SCAN+rVV10": 1.93, "CCSD(T) on a cluster": 2.19, "HSE06-D3(BJ)": 1.99, "rev-vdW-DF2": 1.92, "RPBE": 2.25, "ωB97M-V": 2.11}], "agreement": {"margin": 0.03, "all methods but CCSD(T) on a cluster and RPBE": {"on_each_member's_sign": {"agree": 2, "disagree": 0}, "on_each_pair's_order": {"agree": 1, "disagree": 0}}, "all methods": {"on_each_member's_sign": {"agree": 2, "disagree": 0}, "on_each_pair's_order": {"agree": 1, "disagree": 0}}, "HSE06-D3(BJ) against r²SCAN+rVV10": {"on_each_member's_sign": {"agree": 2, "disagree": 0}, "on_each_pair's_order": {"agree": 1, "disagree": 0}, "mean_difference": 0.05, "mean_absolute_difference_as_percent_of_the_mean_size": 3.7, "mean_absolute_difference_in_changes_between_members_as_percent_of_their_mean_size": 1.8}, "rev-vdW-DF2 against r²SCAN+rVV10": {"on_each_member's_sign": {"agree": 2, "disagree": 0}, "on_each_pair's_order": {"agree": 1, "disagree": 0}, "mean_difference": 0.005, "mean_absolute_difference_as_percent_of_the_mean_size": 1.1, "mean_absolute_difference_in_changes_between_members_as_percent_of_their_mean_size": 2.7}, "ωB97M-V against r²SCAN+rVV10": {"on_each_member's_sign": {"agree": 2, "disagree": 0}, "on_each_pair's_order": {"agree": 1, "disagree": 0}, "mean_difference": 0.1, "mean_absolute_difference_as_percent_of_the_mean_size": 7.3, "mean_absolute_difference_in_changes_between_members_as_percent_of_their_mean_size": 14.2}, "CCSD(T) on a cluster against r²SCAN+rVV10": {"on_each_member's_sign": {"agree": 2, "disagree": 0}, "on_each_pair's_order": {"agree": 1, "disagree": 0}, "mean_difference": 0.18, "mean_absolute_difference_as_percent_of_the_mean_size": 13.2, "mean_absolute_difference_in_changes_between_members_as_percent_of_their_mean_size": 14.2}, "RPBE against r²SCAN+rVV10": {"on_each_member's_sign": {"agree": 2, "disagree": 0}, "on_each_pair's_order": {"agree": 1, "disagree": 0}, "mean_difference": 0.29, "mean_absolute_difference_as_percent_of_the_mean_size": 21.2, "mean_absolute_difference_in_changes_between_members_as_percent_of_their_mean_size": 5.3}}}, {"quantity": "the largest rise on the whole way from the reactants to the products, any desorption included, in eV", "methods_and_checks": ["Plane-wave PAW DFT on slabs in the DFT code, with no zero-point terms. A learned potential proposed the structures, r²SCAN+rVV10 converged them, and any other method is a single point on those. This sort of step missed our check against measurements. Against 4 measured apparent activation energies, of silanes with silica's OH and of water with Al–CH₃, with zero-point terms added, r²SCAN+rVV10 was off by 0.27 eV on average (31% of their mean size), and too low in 2. On the same structures the error was 0.26 eV (30%) in HSE06-D3(BJ), 0.28 eV (33%) in rev-vdW-DF2, 0.48 eV (56%) in RPBE. Of 5 differences over 0.3 eV between those cases, r²SCAN+rVV10 had the right sign in 3, and was off by 0.45 eV (55%) on average. One reference was measured in supercritical CO₂, and one is our slope through two measured rates. No barrier of a metal precursor, or on a nitride, was checked. As a rough test of energies, one molecule's ligand exchanges in r²SCAN+rVV10 released this share of a whole cycle's measured heat, which includes the film's condensation: 72% for Al₂O₃. RPBE has no dispersion term, so can put a state that dispersion binds, as it does a large adsorbed molecule, far too high. The methods' agreement is therefore also counted without it. A value “on a cluster” is a hybrid's on the slab, corrected to the named method on a cluster that is cut from it, and so isn't independent of that hybrid's."], "members": [{"member": "Cl", "note": "Its own record lists a doubt.", "r²SCAN+rVV10": 0.8, "CCSD(T) on a cluster": 0.9, "HSE06-D3(BJ)": 0.84, "rev-vdW-DF2": 0.82, "RPBE": 1.32, "ωB97M-V": 0.82}, {"member": "nPr", "r²SCAN+rVV10": 1.93, "CCSD(T) on a cluster": 2.19, "HSE06-D3(BJ)": 1.99, "rev-vdW-DF2": 1.92, "RPBE": 2.6, "ωB97M-V": 2.11}], "agreement": {"margin": 0.03, "all methods but CCSD(T) on a cluster and RPBE": {"on_each_member's_sign": {"agree": 2, "disagree": 0}, "on_each_pair's_order": {"agree": 1, "disagree": 0}}, "all methods": {"on_each_member's_sign": {"agree": 2, "disagree": 0}, "on_each_pair's_order": {"agree": 1, "disagree": 0}}, "HSE06-D3(BJ) against r²SCAN+rVV10": {"on_each_member's_sign": {"agree": 2, "disagree": 0}, "on_each_pair's_order": {"agree": 1, "disagree": 0}, "mean_difference": 0.05, "mean_absolute_difference_as_percent_of_the_mean_size": 3.7, "mean_absolute_difference_in_changes_between_members_as_percent_of_their_mean_size": 1.8}, "rev-vdW-DF2 against r²SCAN+rVV10": {"on_each_member's_sign": {"agree": 2, "disagree": 0}, "on_each_pair's_order": {"agree": 1, "disagree": 0}, "mean_difference": 0.005, "mean_absolute_difference_as_percent_of_the_mean_size": 1.1, "mean_absolute_difference_in_changes_between_members_as_percent_of_their_mean_size": 2.7}, "ωB97M-V against r²SCAN+rVV10": {"on_each_member's_sign": {"agree": 2, "disagree": 0}, "on_each_pair's_order": {"agree": 1, "disagree": 0}, "mean_difference": 0.1, "mean_absolute_difference_as_percent_of_the_mean_size": 7.3, "mean_absolute_difference_in_changes_between_members_as_percent_of_their_mean_size": 14.2}, "CCSD(T) on a cluster against r²SCAN+rVV10": {"on_each_member's_sign": {"agree": 2, "disagree": 0}, "on_each_pair's_order": {"agree": 1, "disagree": 0}, "mean_difference": 0.18, "mean_absolute_difference_as_percent_of_the_mean_size": 13.2, "mean_absolute_difference_in_changes_between_members_as_percent_of_their_mean_size": 14.2}, "RPBE against r²SCAN+rVV10": {"on_each_member's_sign": {"agree": 2, "disagree": 0}, "on_each_pair's_order": {"agree": 1, "disagree": 0}, "mean_difference": 0.595, "mean_absolute_difference_as_percent_of_the_mean_size": 43.6, "mean_absolute_difference_in_changes_between_members_as_percent_of_their_mean_size": 13.3}}}, {"quantity": "the saddle's energy from the gas, in eV", "methods_and_checks": ["Plane-wave PAW DFT on slabs in the DFT code, with no zero-point terms. A learned potential proposed the structures, r²SCAN+rVV10 converged them, and any other method is a single point on those. This sort of step missed our check against measurements. Against 4 measured apparent activation energies, of silanes with silica's OH and of water with Al–CH₃, with zero-point terms added, r²SCAN+rVV10 was off by 0.27 eV on average (31% of their mean size), and too low in 2. On the same structures the error was 0.26 eV (30%) in HSE06-D3(BJ), 0.28 eV (33%) in rev-vdW-DF2, 0.48 eV (56%) in RPBE. Of 5 differences over 0.3 eV between those cases, r²SCAN+rVV10 had the right sign in 3, and was off by 0.45 eV (55%) on average. One reference was measured in supercritical CO₂, and one is our slope through two measured rates. No barrier of a metal precursor, or on a nitride, was checked. As a rough test of energies, one molecule's ligand exchanges in r²SCAN+rVV10 released this share of a whole cycle's measured heat, which includes the film's condensation: 72% for Al₂O₃. RPBE has no dispersion term, so can put a state that dispersion binds, as it does a large adsorbed molecule, far too high. The methods' agreement is therefore also counted without it. A value “on a cluster” is a hybrid's on the slab, corrected to the named method on a cluster that is cut from it, and so isn't independent of that hybrid's."], "members": [{"member": "Cl", "note": "Its own record lists a doubt.", "r²SCAN+rVV10": 0.19, "CCSD(T) on a cluster": 0.25, "HSE06-D3(BJ)": 0.13, "rev-vdW-DF2": 0.28, "RPBE": 1.32, "ωB97M-V": 0.18}, {"member": "nPr", "r²SCAN+rVV10": 1.34, "CCSD(T) on a cluster": 1.56, "HSE06-D3(BJ)": 1.32, "rev-vdW-DF2": 1.4, "RPBE": 2.6, "ωB97M-V": 1.48}], "agreement": {"margin": 0.03, "all methods but CCSD(T) on a cluster and RPBE": {"on_each_member's_sign": {"agree": 2, "disagree": 0}, "on_each_pair's_order": {"agree": 1, "disagree": 0}}, "all methods": {"on_each_member's_sign": {"agree": 2, "disagree": 0}, "on_each_pair's_order": {"agree": 1, "disagree": 0}}, "HSE06-D3(BJ) against r²SCAN+rVV10": {"on_each_member's_sign": {"agree": 2, "disagree": 0}, "on_each_pair's_order": {"agree": 1, "disagree": 0}, "mean_difference": -0.04, "mean_absolute_difference_as_percent_of_the_mean_size": 5.2, "mean_absolute_difference_in_changes_between_members_as_percent_of_their_mean_size": 3.5}, "rev-vdW-DF2 against r²SCAN+rVV10": {"on_each_member's_sign": {"agree": 2, "disagree": 0}, "on_each_pair's_order": {"agree": 1, "disagree": 0}, "mean_difference": 0.075, "mean_absolute_difference_as_percent_of_the_mean_size": 9.8, "mean_absolute_difference_in_changes_between_members_as_percent_of_their_mean_size": 2.6}, "ωB97M-V against r²SCAN+rVV10": {"on_each_member's_sign": {"agree": 2, "disagree": 0}, "on_each_pair's_order": {"agree": 1, "disagree": 0}, "mean_difference": 0.065, "mean_absolute_difference_as_percent_of_the_mean_size": 9.8, "mean_absolute_difference_in_changes_between_members_as_percent_of_their_mean_size": 13.0}, "CCSD(T) on a cluster against r²SCAN+rVV10": {"on_each_member's_sign": {"agree": 2, "disagree": 0}, "on_each_pair's_order": {"agree": 1, "disagree": 0}, "mean_difference": 0.14, "mean_absolute_difference_as_percent_of_the_mean_size": 18.3, "mean_absolute_difference_in_changes_between_members_as_percent_of_their_mean_size": 13.9}, "RPBE against r²SCAN+rVV10": {"on_each_member's_sign": {"agree": 2, "disagree": 0}, "on_each_pair's_order": {"agree": 1, "disagree": 0}, "mean_difference": 1.2, "mean_absolute_difference_as_percent_of_the_mean_size": 156.2, "mean_absolute_difference_in_changes_between_members_as_percent_of_their_mean_size": 11.3}}}, {"quantity": "the adsorption energy, in eV", "methods_and_checks": ["Plane-wave PAW DFT on slabs in the DFT code, with no zero-point terms. A learned potential proposed the structures, r²SCAN+rVV10 converged them, and any other method is a single point on those. This sort of step missed our check against measurements. Against 4 measured apparent activation energies, of silanes with silica's OH and of water with Al–CH₃, with zero-point terms added, r²SCAN+rVV10 was off by 0.27 eV on average (31% of their mean size), and too low in 2. On the same structures the error was 0.26 eV (30%) in HSE06-D3(BJ), 0.28 eV (33%) in rev-vdW-DF2, 0.48 eV (56%) in RPBE. Of 5 differences over 0.3 eV between those cases, r²SCAN+rVV10 had the right sign in 3, and was off by 0.45 eV (55%) on average. One reference was measured in supercritical CO₂, and one is our slope through two measured rates. No barrier of a metal precursor, or on a nitride, was checked. As a rough test of energies, one molecule's ligand exchanges in r²SCAN+rVV10 released this share of a whole cycle's measured heat, which includes the film's condensation: 72% for Al₂O₃. RPBE has no dispersion term, so can put a state that dispersion binds, as it does a large adsorbed molecule, far too high. The methods' agreement is therefore also counted without it. A value “on a cluster” is a hybrid's on the slab, corrected to the named method on a cluster that is cut from it, and so isn't independent of that hybrid's."], "members": [{"member": "Cl", "note": "Its own record lists a doubt.", "r²SCAN+rVV10": -0.61, "CCSD(T) on a cluster": -0.65, "HSE06-D3(BJ)": -0.71, "rev-vdW-DF2": -0.54, "RPBE": 0.26, "ωB97M-V": -0.65}, {"member": "nPr", "r²SCAN+rVV10": -0.59, "CCSD(T) on a cluster": -0.63, "HSE06-D3(BJ)": -0.67, "rev-vdW-DF2": -0.51, "RPBE": 0.35, "ωB97M-V": -0.63}], "agreement": {"margin": 0.03, "all methods but CCSD(T) on a cluster and RPBE": {"on_each_member's_sign": {"agree": 2, "disagree": 0}, "on_each_pair's_order": {"agree": 0, "disagree": 0, "too_close_to_tell": 1}}, "all methods": {"on_each_member's_sign": {"agree": 0, "disagree": 2}, "on_each_pair's_order": {"agree": 0, "disagree": 0, "too_close_to_tell": 1}}, "HSE06-D3(BJ) against r²SCAN+rVV10": {"on_each_member's_sign": {"agree": 2, "disagree": 0}, "on_each_pair's_order": {"agree": 0, "disagree": 0, "too_close_to_tell": 1}, "mean_difference": -0.09, "mean_absolute_difference_as_percent_of_the_mean_size": 15.0, "mean_absolute_difference_in_changes_between_members_as_percent_of_their_mean_size": null}, "rev-vdW-DF2 against r²SCAN+rVV10": {"on_each_member's_sign": {"agree": 2, "disagree": 0}, "on_each_pair's_order": {"agree": 0, "disagree": 0, "too_close_to_tell": 1}, "mean_difference": 0.075, "mean_absolute_difference_as_percent_of_the_mean_size": 12.5, "mean_absolute_difference_in_changes_between_members_as_percent_of_their_mean_size": null}, "ωB97M-V against r²SCAN+rVV10": {"on_each_member's_sign": {"agree": 2, "disagree": 0}, "on_each_pair's_order": {"agree": 0, "disagree": 0, "too_close_to_tell": 1}, "mean_difference": -0.04, "mean_absolute_difference_as_percent_of_the_mean_size": 6.7, "mean_absolute_difference_in_changes_between_members_as_percent_of_their_mean_size": null}, "CCSD(T) on a cluster against r²SCAN+rVV10": {"on_each_member's_sign": {"agree": 2, "disagree": 0}, "on_each_pair's_order": {"agree": 0, "disagree": 0, "too_close_to_tell": 1}, "mean_difference": -0.04, "mean_absolute_difference_as_percent_of_the_mean_size": 6.7, "mean_absolute_difference_in_changes_between_members_as_percent_of_their_mean_size": null}, "RPBE against r²SCAN+rVV10": {"on_each_member's_sign": {"agree": 0, "disagree": 2}, "on_each_pair's_order": {"agree": 0, "disagree": 0, "too_close_to_tell": 1}, "mean_difference": 0.905, "mean_absolute_difference_as_percent_of_the_mean_size": 150.8, "mean_absolute_difference_in_changes_between_members_as_percent_of_their_mean_size": null}}}, {"quantity": "the reaction energy, in eV", "methods_and_checks": ["Plane-wave PAW DFT on slabs in the DFT code, with no zero-point terms. A learned potential proposed the structures, r²SCAN+rVV10 converged them, and any other method is a single point on those. This sort of step missed our check against measurements. Against 4 measured apparent activation energies, of silanes with silica's OH and of water with Al–CH₃, with zero-point terms added, r²SCAN+rVV10 was off by 0.27 eV on average (31% of their mean size), and too low in 2. On the same structures the error was 0.26 eV (30%) in HSE06-D3(BJ), 0.28 eV (33%) in rev-vdW-DF2, 0.48 eV (56%) in RPBE. Of 5 differences over 0.3 eV between those cases, r²SCAN+rVV10 had the right sign in 3, and was off by 0.45 eV (55%) on average. One reference was measured in supercritical CO₂, and one is our slope through two measured rates. No barrier of a metal precursor, or on a nitride, was checked. As a rough test of energies, one molecule's ligand exchanges in r²SCAN+rVV10 released this share of a whole cycle's measured heat, which includes the film's condensation: 72% for Al₂O₃. RPBE has no dispersion term, so can put a state that dispersion binds, as it does a large adsorbed molecule, far too high. The methods' agreement is therefore also counted without it. A value “on a cluster” is a hybrid's on the slab, corrected to the named method on a cluster that is cut from it, and so isn't independent of that hybrid's."], "members": [{"member": "Cl", "note": "Its own record lists a doubt. In RPBE another of its products lies lower.", "r²SCAN+rVV10": -0.64, "HSE06-D3(BJ)": -0.73, "rev-vdW-DF2": -0.56, "RPBE": 0.18, "ωB97M-V": -0.7}, {"member": "nPr", "note": "In RPBE another of its products lies lower.", "r²SCAN+rVV10": -1.34, "HSE06-D3(BJ)": -1.38, "rev-vdW-DF2": -1.21, "RPBE": -0.87, "ωB97M-V": -1.34}], "agreement": {"margin": 0.03, "all methods but RPBE": {"on_each_member's_sign": {"agree": 2, "disagree": 0}, "on_each_pair's_order": {"agree": 1, "disagree": 0}}, "all methods": {"on_each_member's_sign": {"agree": 1, "disagree": 1}, "on_each_pair's_order": {"agree": 1, "disagree": 0}}, "HSE06-D3(BJ) against r²SCAN+rVV10": {"on_each_member's_sign": {"agree": 2, "disagree": 0}, "on_each_pair's_order": {"agree": 1, "disagree": 0}, "mean_difference": -0.065, "mean_absolute_difference_as_percent_of_the_mean_size": 6.6, "mean_absolute_difference_in_changes_between_members_as_percent_of_their_mean_size": 7.1}, "rev-vdW-DF2 against r²SCAN+rVV10": {"on_each_member's_sign": {"agree": 2, "disagree": 0}, "on_each_pair's_order": {"agree": 1, "disagree": 0}, "mean_difference": 0.105, "mean_absolute_difference_as_percent_of_the_mean_size": 10.6, "mean_absolute_difference_in_changes_between_members_as_percent_of_their_mean_size": 7.1}, "ωB97M-V against r²SCAN+rVV10": {"on_each_member's_sign": {"agree": 2, "disagree": 0}, "on_each_pair's_order": {"agree": 1, "disagree": 0}, "mean_difference": -0.03, "mean_absolute_difference_as_percent_of_the_mean_size": 3.0, "mean_absolute_difference_in_changes_between_members_as_percent_of_their_mean_size": 8.6}, "RPBE against r²SCAN+rVV10": {"on_each_member's_sign": {"agree": 1, "disagree": 1}, "on_each_pair's_order": {"agree": 1, "disagree": 0}, "mean_difference": 0.645, "mean_absolute_difference_as_percent_of_the_mean_size": 65.2, "mean_absolute_difference_in_changes_between_members_as_percent_of_their_mean_size": 50.0}}}]}